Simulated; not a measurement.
{"film": "amorphous In–W–Zn oxide (In:W:Zn = 3:1:2)", "defect": "an oxygen vacancy", "series": "Oxygen vacancies in amorphous In–W–Zn oxide (In:W:Zn = 3:1:2), from site to site", "method": "Plane-wave PAW DFT in our DFT code, at the one k-point (¼, ¼, ¼) and at the film's own fixed lattice. r²SCAN found the structures, with the middle of a smooth cutoff at 330 eV in the searches and then at 540 eV. HSE06, DD-PBE0 and HISS are single points at those structures, at 510 eV. DD-PBE0 has 1/ε∞ = 0.254 of exact exchange, by the film's calculated ε∞, and HISS is a double range-separated hybrid. An even number of electrons was relaxed without spin, and then tested for a lower magnetic state in r²SCAN, but in the hybrids' single points only at saddles with a narrow gap, and where W has about a fifth or more of r²SCAN's highest filled level. \"HSE06, relaxed\" is no single point, but has each structure converged again in HSE06. At each charge DFT relaxed starting structures about the site, and for a full shell that stayed there a learned potential proposed more. The lowest form at the site was taken, which needn't be the lowest in the cell. Where hops were searched, it then settled, step by step, into any lower minimum that it reaches with its electrons kept, either over less than 0.2 eV or, if that minimum is no hop away, by a way no higher than its lowest hop. Values are for the settled form unless they say otherwise. No search was made for single electrons on one or two W ions, which r²SCAN may not hold. A vacancy lies at that O site of the perfect film which is left over when all O are matched to those by the least movement, so it can move while trapped electrons stay on some of the same metals. An ionised one often settles at another site, and its main level then includes that move. Annealing, which wasn't done, would let an ionised one find lower sites and the glass close up further about it, and so raise its levels. Where no other start held two electrons, some moved metals or an O by 1 to 3 Å to make room for them, and how fast such a form arises is unknown. A formation energy has the Fermi level at the conduction edge, counts O from ½O₂ and H from ½H₂ at rest, and has Kumagai and Oba's correction for a charge's images. A level (q/q′) is the Fermi level at which those charges tie. Levels are counted from the same method's conduction edge in the perfect cell, with its atoms at rest, so a negative one is in the gap and a positive one in the band. That edge is at Γ, from a 2×2×2 mesh. Electrons that spread over more than a quarter of the atoms are the band's, and give no value. Atoms' shares and charges, lengths and harmonic wavenumbers are r²SCAN's. A free energy adds the ideal gas and three modes for each atom that comes or goes, and no other change in the film's vibrations or edges. To see whether the glass itself had relaxed, each full shell's form was undone, with any missing O put back in the best of up to 25 holes. A form one hop away wasn't, and may include such a gain. It's the end of one of the lowest few hops, and others may end lower. A metal counts as bonded to O and to H within 2.65 and 2.45 Å for In, 2.55 and 2.25 Å for W and 2.5 and 2.25 Å for Zn. A bond to O is broken or made if it passes that by 0.15 Å on both sides. Coordinates are in Å from the O, the vacant site, the H or the middle of two H.", "film's_making": "The film is modelled by 6 cubic and periodic cells of 155 atoms, with no surface and no hydrogen of their own. They're fully oxidised (In at +3, W at +6, Zn at +2), so no cation dopes them, and they have no carriers. A learned potential cooled each from a melt, at 30 K/ps from 1,900 to 700 K, at no pressure. Its cations began mixed at random, and cells so small can't show whether they would separate. r²SCAN relaxed the cells to zero pressure, though a cube keeps a shear stress, mostly of 1 to 2 GPa, and aged them: it put a vacancy (neutral, and +2) or a proton at each O, or a hydride beside each metal atom, relaxed, undid that and relaxed again, and kept forms that were over 0.04 eV lower with no O–O or metal–metal bond. A wider search can still find lower ones. A sputtered or ALD film isn't made so, and its structure may differ.", "known_errors": "A random sample of defects was repeated, across some tens of amorphous oxides of In or Sn with various other cations. At the same structures, 34 r²SCAN levels differed in VASP by 0.03 eV, and 70 formation energies by 0.05 (root mean squares; 2 and 4% of the gap). From each method's conduction edge, 136 levels lay on average 0.53 eV higher in r²SCAN than in the RPA with G₀W₀'s edge, and 0.38 higher in HSE06 (20 and 14% of G₀W₀'s gap). DD-PBE0's and HISS's differed from the RPA's by 2 and 4% of it (root mean squares), though their gaps are 19 and 23% wider. None of those was a one-electron level, or that of a hydroxyl's own search. The following tests are of the same methods in amorphous In–Ga–Zn oxides, and not in this film. At 34 sites r²SCAN's search was repeated with twice the effort and another seed. Of their 60 forms, 49 kept their energy within 0.05 eV. Seven came out lower, by up to 0.4 eV (about 30% of r²SCAN's gap), and four higher, by up to 0.75. Forms in five compositions were relaxed again in cells eight times as large, in r²SCAN at the lower cutoff and with no new search. Some bare vacancies then gave their electrons to the band, and fell by 0.4 to 1.5 eV (30% of r²SCAN's gap or more), so the small cell can hold forms that a film wouldn't. They were all three neutral ones whose filled level lay within 0.3 eV of the conduction edge, three of 13 from there to 0.7, and seven of nine at +1 within 0.6, but none of 13 deeper forms. With electrons kept at the defect, 39 levels moved by 0.05 eV (root mean square; 4% of that gap), and 81 formation energies by 0.06, but 20 others, in which more than five atoms move over 0.5 Å, by 0.18 (15%). Where the ionised vacancy barely stays at its site, how far it settles depends on the search. ", "lab_check": "Nothing that this method gives for defects in this film has been checked against measurements. Against six measured amorphous oxides with Sn or Mg, HSE06's gaps were on average 31% too narrow, and HISS's and DD-PBE0's 12 and 15% off (root mean squares). What follows is of the same method in oxides of In, Ga and Zn alone. We found no measured thermodynamic level or formation energy of this defect in an amorphous film, so those and their trends with composition are unchecked. In crystalline ZnO, each method makes the vacancy deep, with no stable +1 charge, as is observed. Its filled level's depth there was 32% (1.0 eV) less than its absorption peak's energy in HSE06, which misses our bar of 0.8 eV, and 9 to 11% less in DD-PBE0 and HISS. With no bar set, 53 neutral vacancies' filled levels in amorphous InGaZnO₄ were compared with the mean optical depths of states in two sorts of transistor, which were put down to vacancies only by comparison with DFT. On average HSE06's were 17 and 31% too shallow, DD-PBE0's 36 and 13% too deep, and HISS's within 15%. HSE06's gap of amorphous InGaZnO₄ is 21% under measured ones, and DD-PBE0's and HISS's are 8 to 9% over.", "cell": {"atoms": "In30 W10 Zn20 O95", "side_Å": 12.56, "film's_density_g/cm³": 6.67}, "site": "cell 5, site 78 (In2W), an O that was chosen at random, apart from its cell's others, but its defect then led to a lower form of the cell, in which it needn't be a typical one", "that_O_in_the_perfect_film": {"its_metals_(and_how_many_O_each_has)": "W at 1.80 Å (5 O), In at 2.35 Å (6 O), In at 2.47 Å (6 O)", "Bader_charge_e": -1.11, "electron's_potential_energy_over_the_mean_at_O_eV": -0.7, "atoms_within_3.5_Å_xyz": "O 0.00 0.00 0.00; W -1.29 -0.17 1.24; In 0.77 2.22 -0.11; In 0.53 -0.49 -2.36; O 0.18 1.57 -2.08; O -2.61 0.48 -0.53; O 0.03 1.94 1.90; O -0.41 -0.85 2.69; O -2.14 -1.70 0.85; O 2.68 -1.21 0.32; O 0.69 -2.51 -1.80; O -1.57 -0.69 -2.80; O -2.47 1.04 1.97; In -2.79 -1.64 -1.20; In -2.09 1.32 -2.46; O 2.77 2.05 0.53"}, "cell's_gap_eV": {"r²SCAN": 1.89, "HSE06": 3.01, "DD-PBE0": 3.76, "HISS": 3.89, "HSE06, relaxed": 3.08}, "calculated_static_permittivity_in_the_correction": 18.7, "charges": [{"charge": "+2", "starting_structures": "23, of which 23 went to another place or bonding", "has_settled_at_another_O_site": {"its_metals_(and_how_many_O_each_has)": "W at 1.94 Å (6 O), Zn at 1.97 Å (5 O), In at 2.18 Å (6 O)", "Bader_charge_e": -1.23, "electron's_potential_energy_over_the_mean_at_O_eV": 0.33}, "from_the_chosen_site_Å": 7.0, "film's_change": {"furthest_move": "O by 2.64 Å", "move_over_0.5_Å": "9 O, 2 In and 2 Zn", "bonds_broken": "6 In–O, 1 W–O and 3 Zn–O", "bonds_made": "8 In–O, 1 W–O and 4 Zn–O"}, "atoms_within_3.5_Å_xyz": "O 0.56 -0.31 1.77; W 1.82 -0.40 0.45; O 1.25 1.60 0.32; Zn -1.27 -1.23 1.35; O 1.71 -0.44 -1.41; In -0.22 0.04 -2.34; O -1.22 -1.47 -1.46; O -2.23 0.55 1.11; Zn 0.30 2.78 -0.86; O 1.88 -2.21 0.65; O -0.70 -3.06 0.87; O -1.66 2.79 -0.35; O 0.20 1.99 -2.66; In 0.95 2.36 2.24; Zn -0.57 -3.29 -1.02", "formation_energy_eV": {"r²SCAN": 3.44, "HSE06": 3.63, "DD-PBE0": 4.33, "HISS": 4.68, "HSE06, relaxed": 3.68}, "of_which_the_images'_correction_in_r²SCAN_eV": 0.32}, {"charge": "+1", "starting_structures": "6, of which 1 gave electrons to the conduction band", "trapped_electrons": {"of_the_highest_filled_level": "W with 5 O has 53% (and gains 0.31 e)"}, "film's_change": {"furthest_move": "O by 1.11 Å", "move_over_0.5_Å": "5 O, 1 In and 2 Zn", "bonds_broken": "1 In–O and 2 Zn–O", "bonds_made": "2 In–O and 1 Zn–O"}, "trapped_electrons'_Kohn–Sham_level_eV": {"r²SCAN": -0.35, "HSE06": -1.21, "DD-PBE0": -1.97, "HISS": -2.18, "HSE06, relaxed": -1.19}, "formation_energy_eV": {"r²SCAN": 4.17, "HSE06": 3.91, "DD-PBE0": 4.26, "HISS": 4.28, "HSE06, relaxed": 3.94}, "of_which_the_images'_correction_in_r²SCAN_eV": 0.05}, {"charge": "0", "starting_structures": "29, of which 1 trapped their charge elsewhere in the film and 6 gave electrons to the conduction band", "trapped_electrons": {"of_the_highest_filled_level": "W with 5 O has 35% (and gains 0.58 e), In with 5 O has 12% (and gains 0.27 e)", "closest_of_those_metals": "W–In at 2.99 Å, against 3.43 in the perfect film"}, "film's_change": {"furthest_move": "O by 0.88 Å", "move_over_0.5_Å": "4 O and 1 In", "bonds_broken": "2 In–O and 1 Zn–O", "bonds_made": "1 In–O, 1 W–O and 1 Zn–O"}, "atoms_within_3.5_Å_xyz": "W -1.29 0.12 1.20; In 0.67 2.02 -0.03; O -1.56 -1.50 0.43; O 0.12 1.35 -2.05; O -2.35 0.89 -0.35; In 0.51 -0.61 -2.50; O -0.34 -0.74 2.56; O -0.12 1.93 2.02; O 2.71 -1.12 0.31; O 0.88 -2.49 -1.76; O -1.71 -0.93 -2.71; O 2.69 2.03 0.62; In -2.16 1.20 -2.44", "trapped_electrons'_Kohn–Sham_level_eV": {"r²SCAN": -0.58, "HSE06": -1.14, "DD-PBE0": -1.85, "HISS": -1.68, "HSE06, relaxed": -1.25}, "formation_energy_eV": {"r²SCAN": 4.55, "HSE06": 4.25, "DD-PBE0": 4.26, "HISS": 4.45, "HSE06, relaxed": 4.24}, "a_lower_form_one_hop_away": {"hop": "the vacancy moves", "barrier_in_r²SCAN_eV": 0.26, "formation_energy_eV": {"r²SCAN": 3.73, "HSE06": 3.46, "DD-PBE0": 3.49, "HISS": 3.9, "HSE06, relaxed": 3.45}}}], "level_(+2/0)_from_the_conduction_edge_eV": {"r²SCAN": 0.55, "HSE06": 0.31, "DD-PBE0": -0.03, "HISS": -0.12, "HSE06, relaxed": 0.28}, "that_level_with_the_lower_forms_one_hop_away_eV": {"r²SCAN": 0.14, "HSE06": -0.08, "DD-PBE0": -0.42, "HISS": -0.39, "HSE06, relaxed": -0.11}, "stable_charge_at_the_conduction_edge,_before_any_hop": {"r²SCAN": "+2", "HSE06": "+2", "DD-PBE0": "+1", "HISS": "+1", "HSE06, relaxed": "+2"}, "those_methods_agree_on_it": false, "levels_with_every_charge_at_the_chosen_site_eV": {"(+1/0)": {"r²SCAN": 0.37, "HSE06": 0.34, "DD-PBE0": 0.0, "HISS": 0.17, "HSE06, relaxed": 0.3}}, "repeats": [{"method": "Exact exchange with RPA correlation in our DFT code, on r²SCAN's orbitals, with a screening cutoff of 200 eV and at the same k-point and structures. The program warns of so coarse a mesh, but in one InGaZnO₄ cell a 2×2×2 one moved a level and two barriers by under 0.01 eV (about 1% of a barrier). The gap and the edge are G₀W₀'s, on r²SCAN, with a 2×2×2 mesh and a screening cutoff of 100 eV, and the images' correction is r²SCAN's.", "cell's_gap_eV": 3.39, "level_(+2/0)_from_the_conduction_edge_eV": -0.1}], "notes": ["Adding this defect and undoing it lowered the cell by 0.37 eV in r²SCAN, so the search began again from the lower cell, in which the chosen O may have moved, and all values are counted from that.", "At charge +2, the film doesn't go back once the defect is undone, but in r²SCAN stays 0.30 eV over where it began.", "At charge +1, in r²SCAN, the highest filled level lies over the conduction edge or within 0.6 eV of it, so in a larger cell the band may take its electrons.", "At charge 0, a start whose charge was trapped further off, and so doesn't count as this defect's, lay 0.5 eV lower in the search.", "In HSE06 and relaxed HSE06, the other charge is the stable one after that hop."], "note_on_the_runs": "A run of rough relaxations has up to four, with the time of all and the steps of the longest.", "run_times": ["rough r²SCAN relaxations of a search, in our DFT code, 66 runs (154 to 155 atoms): 52 to 3,256 s each on 4 vCPUs (AMD EPYC, Intel Xeon).", "relaxations with a learned potential, and not DFT, 3 runs (154 atoms): 6 to 8 s each on one shared H100.", "r²SCAN relaxation and single point, in our DFT code, 8 runs (154 to 155 atoms): 266 to 589 s each on 8 vCPUs (AMD EPYC, Intel Xeon).", "single points in HSE06, DD-PBE0, HISS, with the search for lower states, in our DFT code, 4 runs (154 to 155 atoms): 46 to 158 s each on one H100.", "HSE06 relaxation and single point, in our DFT code, 3 runs (154 atoms): 25 to 54 s each on one H100.", "the molecule O₂ in each method, in our DFT code (2 atoms): 59 s on one H200.", "r²SCAN force constants by finite differences, in our DFT code (155 atoms): 214 s on 8 vCPUs (AMD EPYC).", "single point with r²SCAN, then GW, in our DFT code (155 atoms): 49 s on one H100.", "single point with r²SCAN, then the RPA, in our DFT code, 2 runs (154 atoms): 82 to 83 s each on one H100.", "HSE06 relaxation and single point, in our DFT code (155 atoms): 1,188 s on 16 vCPUs (Intel Xeon).", "single points in r²SCAN, HSE06, DD-PBE0, HISS, with the search for lower states, in our DFT code (155 atoms): 123 s on one H100.", "single points in HSE06, with the search for lower states, in our DFT code (155 atoms): 39 s on one H100."]}